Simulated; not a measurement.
{"formula": "YScInGa", "space_group": "F-43m", "property": "relaxed structure and formation energy", "method": {"name": "r²SCAN", "program": "dft", "known_error": "On alloys and other crystals with few anions or none in our tests, it missed measured formation enthalpies by 0.05 eV per atom and volumes by 1.5% on average. Its competing phases and elements may have used any of our builds. Put on one zero, their energies agreed within 0.13 meV per atom in nine of ten, but about one magnetic run in fifty ended in another state."}, "notes": ["A learned potential took the relaxation's first steps, and DFT finished it. No distortion of lower symmetry was looked for, except any that an order of spins or orbitals brings, so the crystal may be unstable against one.", "The hull is built from a list of measured and predicted phases of these elements, in the same method. Most of those were relaxed by a learned potential and then loosely by DFT, which in a few left the potential's cell as it was.", "In our tests the cohesive energies of 22 transition metals missed by 0.4 eV per atom on average, and a compound carries its elements' errors in proportion.", "The states at the Fermi level are averaged over about 0.1 eV.", "Our list of phases has no other structure of this formula, so none was compared."], "values": {"formation_energy_eV_per_atom": -0.549, "energy_above_hull_meV_per_atom": 120, "cohesive_energy_eV_per_atom": 3.9, "band_gap_eV": 0.0, "states_at_fermi_level_per_eV_per_atom": 0.48, "unenhanced_sommerfeld_coefficient_mJ_per_K2_per_mol_of_atoms": 1.14, "density_g_per_cm3": 5.84, "volume_Å3_per_atom": 22.65, "magnetic_order": "none", "dimensions_of_bonding": 3, "is_polar": false, "nearest_neighbours_Å": {"Sc–In": 3.09, "Y–Ga": 3.09, "Y–In": 3.09}, "neighbours": {"Y": "4 In at 3.09 Å, 4 Ga at 3.09 Å and 6 Sc at 3.56 Å", "Sc": "4 In at 3.09 Å, 4 Ga at 3.09 Å and 6 Y at 3.56 Å", "In": "4 Sc at 3.09 Å and 4 Y at 3.09 Å", "Ga": "4 Y at 3.09 Å and 4 Sc at 3.09 Å"}, "shortest_distances_of_other_pairs_Å": {"In–Ga": 3.56}, "lowest_mixture_of_other_formulas": [{"formula": "Y2InGa2", "space_group": "P4/mbm", "share_of_atoms": 0.312, "formation_energy_eV_per_atom": -0.751, "structure_is_from": "OQMD"}, {"formula": "Y2Sc3Ga4", "space_group": "P2_1/c", "share_of_atoms": 0.281, "formation_energy_eV_per_atom": -0.721, "structure_is_from": "Alexandria"}, {"formula": "Y2Sc3In4", "space_group": "Pnma", "share_of_atoms": 0.281, "formation_energy_eV_per_atom": -0.575, "structure_is_by_analogy": true}, {"formula": "ScIn", "space_group": "P4/mmm", "share_of_atoms": 0.125, "formation_energy_eV_per_atom": -0.556, "structure_is_from": "the Materials Project"}], "energy_above_that_mixture_meV_per_atom": 120}, "structure": {"cell": {"a": 7.129}, "sites": [["Y", "4a", 0, 0, 0], ["Sc", "4b", 0.5, 0.5, 0.5], ["In", "4c", 0.25, 0.25, 0.25], ["Ga", "4d", 0.75, 0.75, 0.75]], "relaxed_in": "r²SCAN", "before_relaxation": {"source": "a calculated one from the Alexandria database", "space_group": "F-43m", "cell": {"a": 7.161}, "sites": [["Y", "4a", 0, 0, 0], ["Sc", "4b", 0.5, 0.5, 0.5], ["In", "4c", 0.25, 0.25, 0.25], ["Ga", "4d", 0.75, 0.75, 0.75]]}}, "notes_on_the_results": {"notes": ["The formation energy is relative to hcp Y (ferromagnetic in r²SCAN, unlike the real metal; the moments lower that metal by about 40 meV per Y atom), hcp Sc (ferromagnetic in r²SCAN, unlike the real metal; the moments lower that metal by about 40 meV per Sc atom), tetragonal In and α-Ga.", "No lower state came from starting with parallel or opposed spins."]}, "run_times": {"relaxation_and_ground_state": ["The learned potential PET-MAD, first guess at the structure, which DFT may not use (4 atoms): 16 s on 4 vCPUs (AMD EPYC).", "r²SCAN single point, 9 runs: from 4 s (4 atoms, 7×7×7 k-mesh, light settings) to 25 s (8 atoms, 216 k-points, spin-polarised, light settings) on 4 vCPUs (Intel Xeon), summing to 96 s.", "r²SCAN relaxation, 2 runs (4 atoms, 4 steps): 11 s (432 k-points) and 13 s (13×13×13 k-mesh) on 4 vCPUs (Intel Xeon).", "r²SCAN single point with band energies (4 atoms, 8×8×8 k-mesh, bands at 96 k-points): 11 s on 4 vCPUs (Intel Xeon).", "Together these used 9.8 vCPU-minutes."]}}